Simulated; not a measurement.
{"formula": "BaV10O15", "space_group": "Cmce", "property": "band gap", "method": {"name": "HSE06, without phonons or spin–orbit coupling", "program": "dft", "known_error": "In our tests on seven magnetic oxides of Ti or V, HSE06's gap was 0.9 to 2.2 eV wider than the measured one."}, "notes": ["HSE06 can hold up moments and open a false gap in a compound that is really a metal, as many with one d electron or a mixed valence are.", "Coordinates of k are in the reciprocal axes of the conventional cell.", "The remaining notes are on the crystal's structure and ground state.", "r²SCAN+U can choose the wrong magnetic order, or give one to a crystal that really has none."], "caution": "The crystal's structure or ground state is in some doubt; see the notes after the results.", "values": {"band_gap_eV": 1.85, "gap_type": "indirect, but nearly direct", "valence_top_at": "zone-boundary point k = (0.5, 0.5, 0)", "conduction_bottom_at": "Γ", "least_direct_gap_eV": 1.87, "least_direct_gap_at": "Γ", "sizes_of_the_largest_moments_within_atomic_spheres_μB": {"V": 1.78}}, "structure": {"cell": {"a": 11.58, "b": 10.173, "c": 9.549}, "sites": [["Ba", "4a", 0, 0, 0], ["V", "8f", 0, 0.1772, 0.3686], ["V", "16g", 0.1248, 0.0862, 0.6416], ["V", "16g", 0.2442, 0.166, 0.1187], ["O", "4b", 0.5, 0, 0], ["O", "8d", 0.26, 0, 0], ["O", "8e", 0.25, 0.3223, 0.25], ["O", "8f", 0, 0.1574, 0.7541], ["O", "16g", 0.123, 0.2381, 0.5032], ["O", "16g", 0.1257, 0.0865, 0.2578]], "relaxed_in": "r²SCAN+U (U = 1 eV on V)", "starting_structure": "a measured one from the Crystallography Open Database"}, "ground_state": {"method": "r²SCAN+U", "program": "dft", "energy_above_hull_meV_per_atom": 0, "band_gap_eV": 0.87, "magnetic_order": "antiferromagnetic", "kind_of_order_is_decided_in_this_method": false}, "notes_on_the_results": {"notes": ["The remaining notes are on the crystal's structure and ground state.", "The magnetic order is undecided, since the lowest states are too close to rank with confidence.", "In its magnetic order, a distortion strains the crystal by up to 0.3% and shifts atoms by up to 0.01 Å, which is averaged out in the structure that is given."]}, "run_times": {"this_property": ["HSE06 single point with band energies (52 atoms, 16 k-points, bands at 5 k-points, spin-polarised): 28 min on 32 vCPUs (AMD EPYC)."]}}